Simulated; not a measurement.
{"formula": "InAl3As4", "space_group": "P-43m", "property": "point defect", "of": {"defect": "Pm on In's site"}, "method": {"name": "HSE06 supercell at one k-point, with the atoms relaxed from where r²SCAN left them after a search in PBEsol, and corrected for its size, with r²SCAN's changes of energy in a larger supercell of 96 atoms, with the 4f electrons of Pm held in the core, as many as Pm³⁺ has", "program": "VASP 6.6.1, with our DFT code for the band gap and the permittivities, and pydefect 0.10.1 for the correction", "known_error": "This sort of defect wasn't checked systematically, but donors' levels deeper than 0.1 eV were 0.3 eV from measured ones on average, and anion vacancies' 0.5 eV; any level at which the 4f shell of Pm gains or loses an electron is missing, and so is any charge that needs one; those tests had no larger supercell and no relaxation in the hybrid."}, "notes": ["The 4f electrons of Pm are held in the core, so any band edge, level or trapping that they would bring is left out.", "An electron that might trap itself beside it wasn't sought. Only the nearest neighbours are listed, so longer bonds may be left out.", "The remaining notes are on the crystal's structure and ground state.", "The gap in r²SCAN is typically 20 to 30% too narrow, by our tests."], "values": {"host_band_gap_eV": 2.18, "stable_charges": [0], "transition_levels": []}, "structure": {"cell": {"a": 5.78}, "sites": [["In", "1a", 0, 0, 0], ["Al", "3c", 0, 0.5, 0.5], ["As", "4e", 0.2606, 0.2606, 0.2606]], "relaxed_in": "r²SCAN", "starting_structure": "an ordered model of a disordered alloy, made by putting other elements into a structure from the Materials Project or the Crystallography Open Database and relaxing it with the learned potential PET-OMat"}, "ground_state": {"method": "r²SCAN", "program": "our DFT code", "energy_above_hull_meV_per_atom": 11, "magnetic_order": "none"}, "notes_on_the_results": {"notes": ["Charges from +2 to −2 were calculated, in a supercell of 48 atoms whose images lie 10.0 Å apart. There, at one mean-value k-point, away from Γ, VASP relaxed 15 defect structures with PBEsol, and then, with r²SCAN, the best at each charge that the defect held. A relaxation stops, often at its first step in the second functional, once it is predicted to gain under 4 meV more in the first or 8 meV in the second, and that gain is counted. One that runs out of steps may have up to 50 meV left. The size correction (after Kumagai and Oba) uses a static permittivity of 11.2.", "VASP then relaxed the perfect cell and five of the defect's structures in HSE06, on the same lattice. The perfect cell's atoms hardly moved. The valence-band top is the perfect cell's highest level, moved by r²SCAN's step from its k-point to the true top, and the gap of 2.2 eV is HSE06's by our DFT code.", "With r²SCAN, VASP also relaxed the states that are stable or nearly so in a larger supercell, of 96 atoms whose images lie 14.2 Å apart, and corrected them likewise. That changed their energies by +0.01 eV at 0. HSE06 wasn't run in that cell, and its energies at those charges are given the same changes.", "The defect is neutral at every Fermi level, with no level found in the gap. No positive state was found to be stable in the gap (though the crossing (+1/0) lies only 0.19 eV inside the valence band). No negative state was found to be stable in the gap (though the crossing (0/−1) lies only 0.34 eV inside the conduction band).", "Counting from the valence-band top, the study from r²SCAN's energies, in the same gap, has no level in the gap.", "At a charge of 0, it has 4 As at 2.77 Å, where In had 4 As at 2.61 Å.", "At a charge of +2 it can rearrange, but the best such structure that was found misses being stable by 0.54 eV where it comes nearest: it has 4 As at 2.76 to 2.86 Å, where In had 4 As at 2.61 Å, and lies 0.6 Å off the site.", "The defect's own relaxation in HSE06 gained 0.02 eV at +2, 0.02 eV at +1, 0.02 eV at 0, 0.02 eV at −1 and 0.02 eV at −2."]}, "run_times": {"this_property": ["Our DFT code, r²SCAN single point (8 atoms, 54 k-points): 5 s on 4 vCPUs (AMD EPYC).", "Our DFT code, HSE06 single point (8 atoms, 54 k-points): 14 s on 16 vCPUs (AMD EPYC).", "Our DFT code, r²SCAN single point with band energies (8 atoms, 5×5×5 k-mesh, bands at 4 k-points): 5 s on 4 vCPUs (AMD EPYC).", "Our DFT code, r²SCAN DFPT Γ-point phonons, permittivity and Born charges with their ground state (8 atoms, 5×5×5 k-mesh, further k-points of its own for the field's response): 29 s on 16 vCPUs (AMD EPYC).", "pydefect, finite-size charge corrections, 25 runs: 2 to 3 s each on 4 vCPUs (AMD EPYC), summing to 62 s.", "Its runs, timed or not, include those on the perfect crystal, and the semilocal search for the defect's structures."]}}